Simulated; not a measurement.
{"formula": "RuP3", "space_group": "P-1", "property": "point defect", "of": {"defect": "Ge on P's site", "site": ["P", "2i", 0.3297, 0.0814, 0.3195]}, "method": {"name": "DD-RSH-CAM supercell at one k-point, with the atoms held where r²SCAN left them after a search in PBEsol, and corrected for its size", "program": "VASP 6.6.1, with our DFT code for the band gap and the permittivities, and pydefect 0.10.1 for the correction", "known_error": "Four deep acceptors' levels were 0.4 to 1.2 eV deeper than measured."}, "notes": ["Charges from +1 to −1 were calculated, in a supercell of 64 atoms whose images lie 9.5 Å apart. There, at one mean-value k-point, away from Γ, VASP relaxed ten defect structures with PBEsol, and then, with r²SCAN, the best at each charge that the defect held. A relaxation stops, often at its first step in the second functional, once it is predicted to gain under 4 meV more in the first or 8 meV in the second, and that gain is counted. One that runs out of steps may have up to 50 meV left. The size correction (after Kumagai and Oba) uses a static permittivity of 20 to 21 by axis. Of three sites it is on the one that is lowest at a charge of −1, by 0.19 and 0.62 eV in PBEsol. Its other charges were started only there, and on another site its levels may differ. Of the six sites that P has, only three were calculated.", "Only the nearest neighbours are listed, so longer bonds may be left out.", "The remaining notes are on the crystal's structure and ground state.", "The gap in r²SCAN is typically 20 to 30% too narrow, by our tests."], "caution": "Some of these results are doubtful; see the notes after them.", "structure": {"cell": {"a": 5.895, "b": 5.953, "c": 8.118, "alpha": 68.66, "beta": 70.26, "gamma": 72.78}, "sites": [["Ru", "2i", 0.2232, 0.3664, 0.0437], ["Ru", "2i", 0.2726, 0.0699, 0.6278], ["P", "2i", 0.1604, 0.7815, 0.3424], ["P", "2i", 0.1774, 0.6619, 0.7658], ["P", "2i", 0.1825, 0.0519, 0.9409], ["P", "2i", 0.3068, 0.4713, 0.5521], ["P", "2i", 0.3297, 0.0814, 0.3195], ["P", "2i", 0.3476, 0.6832, 0.0855]], "relaxed_in": "r²SCAN", "starting_structure": "a calculated one from the Materials Project"}, "values": {"host_band_gap_eV": 1.79}, "ground_state": {"method": "r²SCAN", "program": "our DFT code", "energy_above_hull_meV_per_atom": 0, "magnetic_order": "none"}, "notes_on_the_results": {"notes": ["VASP then ran DD-RSH-CAM on two of the defect's structures and on the perfect cell, with the atoms held. Those are the states that were stable in r²SCAN or might become so, and the hybrid hasn't tested any other charge. The valence-band top is the perfect cell's highest level, moved by r²SCAN's step from its k-point to the true top, and the gap of 1.8 eV is DD-RSH-CAM's by our DFT code. DD-RSH-CAM's share of exact exchange falls from 100% at short range to 6% at long range, which is the inverse of the crystal's electronic permittivity, and is half way between at 0.3 Å. Where a band edge is made of d levels whose shell isn't full, DD-RSH-CAM's gap can be far too wide: by 1 to 3 eV in the monoxides from MnO to NiO (Liu et al., 2020, J. Phys.: Condens. Matter 32, 015502). In our tests it is 0.7 eV too wide in TiO₂, whose shell is empty, and in LiCoO₂, whose cobalt has no moment, it is 6.5 eV where HSE06 gives 4.2.", "A carrier is widely spread in the hybrid. In so small a cell its exchange with itself and the size correction then make its level too deep, so that isn't settled. In our tests such acceptors came out 0.15 to 0.35 eV deeper than measured.", "As the Fermi level rises through the gap, the defect's charge goes from 0 to −1. (0/−1) isn't settled, and came out 0.27 eV above the valence-band top and 1.52 eV below the conduction-band bottom. No positive state was found to be stable in the gap.", "Counting from the valence-band top, the study from r²SCAN's energies, in HSE06's gap of 1.9 eV, has (0/−1) shallow, about 0.037 eV from the valence-band top by a hydrogen-like model.", "At a charge of −1, it has 1 P at 2.34 Å and 3 Ru at 2.46 to 2.49 Å, where P had 1 P at 2.21 Å and 3 Ru at 2.37 to 2.42 Å. At a charge of 0, with one unpaired electron and 74% of the atoms' spin on two Ru, it has 1 P at 2.35 Å and 3 Ru at 2.46 to 2.49 Å, where P had 1 P at 2.21 Å and 3 Ru at 2.37 to 2.42 Å.", "At a charge of 0, DD-RSH-CAM leaves a force of 0.9 eV/Å, net of any in the perfect cell, on an atom, so that state might gain up to some tenths of an eV by relaxing. At a charge of 0 a carrier has a wide orbital, which in so small a cell gains up to 0.12 eV too much by exchange with itself, so it may be bound that much less."]}, "run_times": {"this_property": ["Our DFT code, r²SCAN DFPT permittivity and Born charges with their ground state (16 atoms, 112 k-points, further k-points of its own for the field's response): 85 s on 16 vCPUs (AMD EPYC).", "Our DFT code, RPA@r²SCAN dielectric matrix at one q-point with its ground state (16 atoms, 4 k-points, 1,021 empty bands, 150 eV screening cutoff): 30 s on 16 vCPUs (AMD EPYC).", "Our DFT code, DD-RSH-CAM single point (16 atoms, 75 k-points): 3.6 min on 16 vCPUs (AMD EPYC).", "Our DFT code, DD-RSH-CAM's screened stand-in single point with band energies (16 atoms, 75 k-points, bands at 5 k-points): 5.9 min on 16 vCPUs (AMD EPYC).", "Our DFT code, r²SCAN single point (16 atoms, 48 k-points): 12 s on 4 vCPUs (AMD EPYC).", "Our DFT code, HSE06 single point with band energies (16 atoms, 75 k-points, bands at 5 k-points): 6.0 min on 16 vCPUs (AMD EPYC).", "Our DFT code, r²SCAN single point with band energies (16 atoms, 75 k-points, bands at 4 k-points): 7 s on 16 vCPUs (AMD EPYC).", "Our DFT code, r²SCAN DFPT Γ-point phonons, permittivity and Born charges with their ground state (16 atoms, 112 k-points, further k-points of its own for the field's response): 2.4 min on 16 vCPUs (AMD EPYC).", "pydefect, finite-size charge corrections, 10 runs: 2 to 3 s each on 4 vCPUs (AMD EPYC), summing to 26 s.", "Its runs, timed or not, include those on the perfect crystal, and the semilocal search for the defect's structures."]}}